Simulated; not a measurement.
{"film": "amorphous Ga–Zn oxide (Ga:Zn = 1:2)", "defect": "an oxygen vacancy", "method": "Plane-wave PAW DFT in VASP 6.6.1, with the potentials In_d, Ga_d_GW, Zn, O and H, at 450 eV, in a periodic amorphous cell of about 72 metal atoms, made self-consistent at the one k-point (¼, ¼, ¼). Each run begins with a rough one in PBEsol, which in a charged cell gives a BRMIX warning, as it starts from neutral atoms. Every run is a single point at a structure that r²SCAN relaxed in our DFT code, in a cell that a learned potential had quenched. A defect's structure is a minimum from a search about one site. It needn't be the lowest there, nor its charge the stable one. The cell has one defect for about 100 O, and a uniform background cancels any charge. Its O are matched to the perfect film's by the least movement, which also names any vacant site, and a distance from the defect is from the nearest of that site and its H. r²SCAN and LAK are meta-GGAs, and HSE06 is a screened hybrid. A shift is a core electron's binding energy, as XPS sees it, less its element's mean in the perfect cell. An initial-state shift has no hole, and is that of the depth of r²SCAN's 1s level, for the metals too. A shift with the hole comes from the cost in total energy of taking an electron from one atom's O 1s, In 3d, Ga 2p or Zn 2p shell and out of the cell, while the valence electrons relax, without spin, and the atoms and the other core electrons are held. That cost less the 1s level's depth is set against its mean over eight O, or two atoms of that metal, drawn at random from the perfect cell, and the difference is added to the initial-state shift. A defect's cell is aligned with the perfect one on the levels of the half of the atoms that lie furthest from the defect. The atoms described are any hydroxyl's O, the nearest metal to any H on metal and, where electrons are trapped, the nearby metal or pair of metals whose spheres gain most s electrons in r²SCAN. Beside an H, those must also match the metals that hold the electrons in our DFT code. If that leaves no O or no metal, the most changed one is added, which is that within 4 Å whose 1s level the defect moves most, up or down. In, Ga and Zn count as bonded to O within 2.65, 2.35 and 2.5 Å, and to H within 2.45, 2.2 and 2.25, and H to O within 1.3.", "film's_making": "The film is modelled by 7 cubic, periodic and stoichiometric cells of 156 atoms, with no surface and no hydrogen of their own. A learned potential cooled each from a melt, at 30 K/ps from 1,900 to 700 K, at no pressure. Most compositions were cooled more slowly, but those like this one then tend to crystallise. 1 more of this film's cells was dropped for beginning to crystallise. r²SCAN relaxed the cells to zero pressure, though a cube keeps a shear stress of about 1 GPa, and aged them: it put a vacancy (neutral, and +2) or a proton at each O, or a hydride beside each metal atom, relaxed, undid that and relaxed again, and kept any form that was over 0.04 eV lower with no O–O or metal–metal bond. A wider search can still find lower ones. A sputtered or ALD film isn't made so, and its structure may differ.", "known_errors": "An initial-state shift can have the wrong sign beside a defect: in our first 450 or so defects, r²SCAN's hole added 0.4 to 1.0 eV at a hydroxyl, and took 0.3 to 1.0 eV from a metal with trapped electrons, 0.2 ± 0.1 from a hydride's metal and 0.1 ± 0.2 from an O beside a vacancy. Beside a charged defect that was alone, with no free carriers, the shifts would be roughly 0.2 eV higher for each positive charge and lower for each negative one, which can be 100% of them, and that isn't added. The few drawn atoms leave the zero of the shifts with a hole unsure by about 0.04 eV, or 8% of a shift of 0.5 eV. In five defects' cells, a cutoff of 600 eV or four k-points moved r²SCAN's shifts by at most 0.01 eV, or 2% of their mean size. Between gases, such shifts were within about 5% of those of PySCF with all electrons, though each metal had only two or three gases. No larger cell was tried, and no second code has repeated a film.", "lab_check": "Against hydroxyls' measured O 1s shifts in eight crystalline hydroxides and oxyhydroxides, r²SCAN's were 14% (0.16 eV) off on average, mostly too small, which passes our bar of 25%. LAK's and HSE06's were 12% off. In amorphous InGaZnO₄, ZnGa₂O₄ and ZnAl₂O₄, seven separations of O 1s from a metal's line, less the same in that metal's own oxide, were 92% (0.23 eV) off in r²SCAN, which misses that bar, though the sources themselves scatter by 0.1 to 0.3 eV. The shifts of metal–metal bonds in GaSe and InSe had the right sign and were 33% too small, but are too few for a test. No shift at a vacancy or a hydride was checked.", "series": "XPS shifts: oxygen vacancies in amorphous Ga–Zn oxide (Ga:Zn = 1:2)", "cell": {"name": "cell 4, site 152", "atoms_with_no_defect": "Ga24 Zn48 O84", "side_Å": 12.56, "film's_density_g/cm³": 5.14}, "charge": "+2", "metals_about_the_vacant_site_in_the_perfect_film": "GaZn3", "atoms_within_4_Å_of_the_defect_or_described_below,_by_their_numbers_in_this_cell,_xyz_in_Å": "the vacant site: 0.00 0.00 0.00; Zn 24: 1.76 1.00 -1.16; O 134: -2.06 -0.18 -1.83; Zn 43: -0.99 -1.78 -1.90; O 95: 2.84 -0.45 0.20; O 118: 0.34 1.65 -2.42; O 141: 2.32 2.23 0.31; Zn 68: -3.25 -0.25 -0.32; O 81: 1.07 -3.10 0.20; Zn 38: -1.77 1.77 -2.18; O 83: -0.15 2.62 2.13; O 129: -1.62 2.93 -0.66; O 126: 1.17 -1.26 3.00; O 98: 0.27 -1.35 -3.23; O 127: -3.03 -1.57 0.91; Zn 33: 2.72 -1.20 2.00; Ga 22: -1.70 3.04 1.17; Zn 52: 0.43 -2.91 2.22; Ga 2: 0.15 0.43 -3.82; O 152: -1.65 -3.31 -1.08; Ga 21: 3.63 1.11 0.82; O 139: 3.05 0.34 -2.46; O 110: -2.53 1.88 2.37", "about_this_form": ["The film doesn't go back once this defect is undone, so its changes include a lasting rearrangement."], "atoms": [{"line": "O 1s of atom 129", "is": "the most changed O within 4 Å", "neighbours_(and_how_many_O_each_metal_has)": "Ga at 1.84 Å (4 O), Zn at 1.91 Å (3 O), Zn at 1.92 Å (4 O)", "from_the_defect_Å": 3.41, "in_the_perfect_film": "Ga at 1.82 Å (4 O), Zn at 1.94 Å (4 O), Zn at 1.96 Å (4 O)", "moved_from_there_Å": 0.54, "initial-state_shift_in_r²SCAN_eV": 0.28, "of_which_the_change_from_the_perfect_film_eV": 0.59, "shift_with_the_hole_eV": {"r²SCAN": 0.27, "LAK": 0.27, "HSE06": 0.31}}, {"line": "Zn 2p of atom 52", "is": "the most changed metal within 4 Å", "neighbours": "O at 1.91, 1.97, 2.00 and 2.13 Å; nearest metal Zn at 2.86 Å", "from_the_defect_Å": 3.69, "in_the_perfect_film": "O at 1.88, 1.91 and 1.95 Å; nearest metal Zn at 2.81 Å", "moved_from_there_Å": 0.65, "initial-state_shift_in_r²SCAN_eV": -0.53, "of_which_the_change_from_the_perfect_film_eV": -0.87, "shift_with_the_hole_eV": {"r²SCAN": -0.48, "LAK": -0.47, "HSE06": -0.52}}], "other_atoms_within_4_Å": {"columns": "the atom (and its neighbours), its distance from the defect in Å, its initial-state shift in r²SCAN, and the change in that from the perfect film, in eV", "rows": ["Zn 24 (4 O, was 5 O) 2.33 0.42 0.45", "O 134 (Zn4) 2.76 0.20 0.39", "Zn 43 (3 O, was 4 O) 2.79 0.51 0.82", "O 95 (GaZn3) 2.89 -0.09 0.32", "O 118 (GaZn3) 2.95 0.54 0.38", "O 141 (GaZn3) 3.23 0.04 0.14", "Zn 68 (3 O) 3.28 0.24 -0.26", "O 81 (Ga2Zn) 3.29 -0.17 -0.20", "Zn 38 (4 O) 3.32 0.17 0.34", "O 83 (Ga2Zn) 3.38 -0.08 -0.07", "O 126 (Zn3) 3.46 -0.82 -0.32", "O 98 (GaZn3) 3.51 0.12 0.07", "O 127 (Zn3) 3.53 -0.79 -0.20", "Zn 33 (4 O) 3.58 -0.03 0.32", "Ga 22 (4 O) 3.68 0.30 0.02", "Ga 2 (4 O) 3.84 -0.10 0.03", "O 152 (GaZn2) 3.85 -0.13 0.28", "Ga 21 (4 O) 3.89 0.13 0.19", "O 139 (Zn4) 3.93 -0.48 -0.01", "O 110 (Ga2Zn) 3.94 0.13 -0.12"]}, "initial-state_shifts_in_r²SCAN_of_the_cell's_83_O": {"mean_change_from_the_perfect_film_of_the_13_within_4_Å_eV": 0.1, "greatest_eV": {"here": 0.9, "at_the_same_sites_in_the_perfect_film": 0.81}, "number_over_+0.8_eV": {"here": 1, "at_the_same_sites_in_the_perfect_film": 1}}, "rough_addition_to_the_shifts_beside_the_defect_if_it_were_alone,_with_no_background_or_free_carriers,_as_a_point_charge_in_the_film's_calculated_static_permittivity_eV": 0.5, "mean_seconds_for_one_hole_on_16_vCPUs,_with_the_last_two_starting_from_r²SCAN's_orbitals": {"the start in PBEsol": 269, "r²SCAN": 315, "LAK": 331, "HSE06": 2574}, "run_times": ["r²SCAN ground state, with core levels and field gradients, in VASP, 2 runs (155 to 156 atoms): 521 to 619 s each on 16 vCPUs (AMD EPYC, Intel Xeon).", "single points with a core hole in r²SCAN, then LAK, then HSE06, in VASP, 2 runs (155 atoms): 3,137 to 3,846 s each on 16 vCPUs (AMD EPYC, Intel Xeon).", "LAK ground state, with core levels and field gradients, in VASP (155 atoms): 886 s on 16 vCPUs (AMD EPYC).", "HSE06 ground state, with core levels and field gradients, in VASP (155 atoms): 2,024 s on 16 vCPUs (Intel Xeon)."]}